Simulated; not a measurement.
{"formula": "RuSbS", "space_group": "P2_1/c", "property": "effective masses", "method": {"name": "r²SCAN without spin–orbit coupling or phonons, as the bare bands' conductivity masses, averaged over each edge's carriers at 300 K", "program": "The DFT code and BoltzTraP2 26.3.1", "known_error": "We have no test on the edges of a gap that may lie between d levels, whose masses depend strongly on the functional."}, "notes": ["A carrier's mass is the harmonic mean over directions.", "The distance to the next band is the least at one k-point, among the states within 0.1 eV of the edge.", "Spin–orbit coupling on its heavy atoms can change the masses markedly.", "Coordinates of k are in the reciprocal axes of the conventional cell."], "caution": "Some of these results are doubtful; see the notes after them.", "structure": {"cell": {"a": 6.221, "b": 6.158, "c": 6.232, "beta": 111.59}, "sites": [["Ru", "4e", 0.204, 0.0124, 0.1974], ["Sb", "4e", 0.3506, 0.6287, 0.1291], ["S", "4e", 0.1471, 0.1321, 0.8204]], "relaxed_in": "r²SCAN", "starting_structure": "a calculated one from the Materials Project"}, "values": {"electron_mass_mₑ": 1.8, "electron_masses_by_direction_mₑ": {"at 25° from the normal to the ab plane": 1.1, "at 25° from a": 2.2, "along b": 3.4}, "electron_density_of_states_mass_mₑ": 2.0, "effective_density_of_conduction_states_at_300_K_per_cm3": 7.2e+19, "conduction_bottom_at": "Γ", "distance_to_the_next_conduction_band_eV": 0.2, "hole_mass_mₑ": 0.9, "hole_masses_by_direction_mₑ": {"along b": 0.71, "at 9° from a": 0.8, "at 9° from the normal to the ab plane": 1.5}, "hole_density_of_states_mass_mₑ": 1.3, "effective_density_of_valence_states_at_300_K_per_cm3": 3.9e+19, "valence_top_at": "zone-boundary point k = (0.5, 0, 0)", "distance_to_the_next_valence_band_eV": 0.0}, "ground_state": {"method": "r²SCAN", "program": "dft", "energy_above_hull_meV_per_atom": 0, "magnetic_order": "none"}, "notes_on_the_results": {"notes": ["HSE06 puts the valence top at zone-boundary point k = (0.5, 0.5, −0.5), so the holes' masses may differ from these.", "The remaining notes are on the crystal's structure and ground state.", "Without spin–orbit coupling, a narrow gap in r²SCAN of a compound of Sb, Te, Hg or Tl can be too wide as well as too narrow."]}, "run_times": {"this_property": ["r²SCAN single point with band energies, 2 runs (12 atoms, 40 k-points): 13 s (bands at 43 k-points) and 18 s (bands at 75 k-points) on 4 vCPUs (AMD EPYC).", "r²SCAN single point with band energies, 4 runs (12 atoms, 40 k-points): from 12 s (bands at 258 k-points) to 17 s (bands at 320 k-points) on 16 vCPUs (AMD EPYC), summing to 59 s.", "BoltzTraP2, band interpolation and Boltzmann transport (12 atoms, 8 bands, 626 irreducible k-points): 46 s on 4 vCPUs (AMD EPYC).", "Together these used 21 vCPU-minutes."]}}